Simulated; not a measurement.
{"formula": "Tl2CuAsO4", "space_group": "P2_1/c", "property": "refractive index and optical absorption", "method": {"name": "r²SCAN by independent particles, moved to HSE06's gap, without excitons, local fields, phonons or spin–orbit coupling", "program": "dft", "known_error": "In our tests on 54 crystals with direct gaps over 1.2 eV, it missed the refractive index measured below the gap by 3% on average, while Abbe numbers were about a quarter too high, and absorption near the edge was often only half the measured."}, "notes": ["If p, d or f levels of Tl form a band edge, spin–orbit coupling mixes them, which can brighten a weak or forbidden transition, though not one that parity forbids, and can shrink the spread between polarisations.", "The onsets share the error of HSE06's gap. In our tests on 80 compounds of Cu or Ag, HSE06 missed the measured gap by 0.35 eV on average, and was usually too narrow.", "Coordinates of k are in the reciprocal axes of the conventional cell.", "The remaining notes are on the crystal's structure and ground state.", "r²SCAN binds monovalent Cu in oxides too weakly against divalent Cu and the metal, by about 0.1 eV for each Cu atom in our test against measurement. So it makes Cu₂O unstable against CuO and Cu, though the real one is stable.", "r²SCAN puts Cu's and Ag's filled d levels too high, so such a compound's gap is typically 0.8 to 1.5 eV too narrow, and can close."], "caution": "Some of these results are doubtful; see the notes after them.", "values": {"refractive_index_at_long_wavelengths": 2.17, "electronic_permittivity": 4.71, "refractive_index_at_589_nm": 2.29, "refractive_index_at_589_nm_by_polarisation": {"along a": 2.26, "perpendicular to the ab plane": 2.28, "along b": 2.33}, "birefringence_at_long_wavelengths": 0.031, "birefringence_at_589_nm": 0.068, "abbe_number": null, "onset_of_direct_absorption_at_1_per_μm_eV": 2.63, "onset_above_band_gap_eV": 0.15, "onset_of_direct_absorption_at_10_per_μm_eV": 3.71, "direct_absorption_at_589_nm_per_μm": 0, "efficiency_of_an_ideal_solar_cell_0.5_μm_thick_by_direct_absorption_percent": 9.7}, "structure": {"cell": {"a": 8.648, "b": 5.358, "c": 12.097, "beta": 98.56}, "sites": [["Tl", "4e", 0.0084, 0.2585, 0.3858], ["Tl", "4e", 0.3088, 0.2275, 0.1438], ["Cu", "4e", 0.4895, 0.1953, 0.9194], ["As", "4e", 0.2862, 0.7585, 0.3708], ["O", "4e", 0.101, 0.6606, 0.8191], ["O", "4e", 0.3006, 0.0589, 0.8504], ["O", "4e", 0.3188, 0.6822, 0.0112], ["O", "4e", 0.4188, 0.5876, 0.8071]], "relaxed_in": "r²SCAN", "starting_structure": "a calculated one from the Materials Project"}, "ground_state": {"method": "r²SCAN", "program": "dft", "energy_above_hull_meV_per_atom": 19, "magnetic_order": "none"}, "notes_on_the_results": {"notes": ["Every transition is moved up by 0.98 eV, which makes the least direct gap 2.54 eV, as in HSE06. The band gap in HSE06 is 2.48 eV, and without phonons nothing is absorbed between the two.", "The transition across r²SCAN's least direct gap, at a point near k = (0.5, 0.33, 0), is weak: its Kane energy 2|p|²/m is 0.06 eV, as a mean over polarisations. The first transition at that point whose mean Kane energy is 1 eV or more lies 2.14 eV higher.", "Some polarisation reaches 1 per μm at 2.56 eV, and at 2.86 eV all of them do, a spread of 0.31 eV. The first polarisation lies along b and the last at 21° from a, 90° apart.", "Up to 10 eV, the mean ε₂, smoothed by 0.1 eV, has peaks of 0.94 at 3.1 eV and 5.3 at 5.2 eV.", "The mean index rises by 0.1520 from 656 to 486 nm, for an Abbe number of 8.5, which doesn't count, since the crystal absorbs at or near those wavelengths.", "Sunlight (AM1.5G) offers 6.5 mA/cm² above the band gap of 2.48 eV, of which a film 500 nm thick on a mirror, with no reflection at its front, absorbs 4.9 by direct transitions. With only the radiative loss of a perfect absorber with that gap, a film's efficiency would be 9.7%.", "Spin–orbit coupling, which is left out, narrows the least direct gap by 0.10 eV, and may move the onsets by as much."]}, "run_times": {"this_property": ["HSE06 single point with band energies (32 atoms, 32 k-points, bands at 6 k-points): 94 s on 32 vCPUs (Intel Xeon).", "r²SCAN single point with independent-particle optics (32 atoms, 36 k-points, 18-point k-mesh for the optics, 279 bands, k·p interpolation between the k-points): 37 s on 16 vCPUs (AMD EPYC).", "r²SCAN single point with independent-particle optics (32 atoms, 36 k-points, 1 k-point for the optics, 49 empty bands): 29 s on 16 vCPUs (Intel Xeon).", "Together these used 68 vCPU-minutes."]}}